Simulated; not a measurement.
{"formula": "LuVO3", "space_group": "Pnma", "property": "lattice thermal conductivity", "of": {"temperature_K": 300}, "method": {"name": "the phonons' Boltzmann equation with three-phonon, four-phonon and isotope scattering but none by spins, and wave-like tunnelling between branches, on forces from r²SCAN+U", "program": "The DFT code, phono3py 4.13 and FourPhonon 1.3, with our own scripts for the force constants", "known_error": "Our test against measurement left out runs that failed such a check."}, "notes": ["Those differ slightly, which adds to the error of any difference between the runs, and can by itself fail a check.", "The crystal is taken as perfectly ordered, and any mixing of its elements on one kind of site, as in a solid solution, would usually lower the conductivity, and greatly if their masses differ widely.", "The forces are those of the ferromagnetic state that was calculated, at 0 K. Heat that the spins carry is left out, and so is their scattering of phonons. That scattering would lower the lattice's part, above all where the spins are disordered. In our test at 300 K, MnF₂, MnO and MnTe, and NiO and Fe₂O₃ with a U, came out at 0.7 to 1.4 times their measured conductivities, but Cr₂O₃ at 3.4 times.", "Wavevectors q are in the reciprocal axes of the conventional cell.", "The remaining notes are on the crystal's structure and ground state.", "In our tests on oxides, the gap in r²SCAN with a U missed measured ones by 0.5 eV on average, and was about as often too wide as too narrow.", "r²SCAN+U can choose the wrong magnetic order, or give one to a crystal that really has none."], "caution": "Some of these results are doubtful; see the notes after them.", "structure": {"cell": {"a": 5.634, "b": 7.479, "c": 5.195}, "sites": [["Lu", "4c", 0.0737, 0.25, 0.4784], ["V", "4a", 0, 0, 0], ["O", "4c", 0.4494, 0.25, 0.6252], ["O", "8d", 0.1864, 0.5617, 0.6912]], "relaxed_in": "r²SCAN+U (U = 1 eV on V)", "starting_structure": "a calculated one from the Materials Project"}, "values": {"conductivity_W_per_m_K": null}, "ground_state": {"method": "r²SCAN+U", "program": "dft", "energy_above_hull_meV_per_atom": 0, "magnetic_order": "ferromagnetic"}, "notes_on_the_results": {"notes": ["The conductivity isn't settled, since the fitted force constants miss the cubic forces by 31.9%, where the limit is 25%. That is a failure of the fit, which in a magnet or a metal can come of the electrons changing their state as the atoms move.", "The solution itself came to 6.79 W/(m K), as a mean over directions. That and the figures below may be far off, and count as no values. The force constants were fitted to the forces in 70 randomly displaced supercells, with Born charges found by perturbation theory with PBEsol+U, on the crystal as relaxed in that.", "By direction, the solution came to 7.15 W/(m K) along a, 6.75 along b and 6.47 along c.", "The heat capacity is 2.93 MJ/(m³ K). In displacements as large as classical thermal motion's, the cubic forces are 15% of the harmonic ones. The strongest bonds set that figure, which says little of a loosely held atom. Over all the modes, most of which carry little heat, the phonons' widths are on average 1.6% of their frequencies. Four-phonon collisions make 6% of the scattering of those that carry the heat.", "Half of the heat is carried by phonons below 63 cm⁻¹, and nine tenths below 271, in a spectrum that reaches 665. Half is carried by free paths of over 48 nm, in modes that hold 0.60% of the heat capacity. Half is carried by phonons that are faster than 2.8 km/s, and half by those that live longer than 17 ps. These medians follow whichever modes still carry the heat, so more scattering can raise them.", "By frequency, in steps of 50 cm⁻¹ from zero, the shares of the heat are 27, 48, 6, 2, 5, 5 and 2%, with 5% above 350. By branch, counted from the lowest at each wavevector, the first 6 carry 18, 21, 32, 2, 1 and 0%, and the other 54 together 25%.", "These are the 8 modes with the largest shares of the heat on this mesh of 315 wavevectors, each with its number of equivalent wavevectors, its frequency, speed and lifetime, and their joint share: branch 3 at q = (1/7, 0, 0), ×2, 54 cm⁻¹, 6.0 km/s, 66 ps, 8.4%; branch 3 at q = (0, 0, 1/9), ×2, 43 cm⁻¹, 5.8 km/s, 60 ps, 5.5%; branch 3 at q = (1/7, 1/5, 0), ×4, 77 cm⁻¹, 5.3 km/s, 24 ps, 4.1%; branch 3 at q = (0, 1/5, 0), ×2, 51 cm⁻¹, 5.1 km/s, 36 ps, 3.7%; branch 3 at q = (0, 1/5, 1/9), ×4, 64 cm⁻¹, 4.8 km/s, 23 ps, 3.1%; branch 3 at q = (1/7, 0, 1/9), ×4, 66 cm⁻¹, 5.4 km/s, 18 ps, 3.1%; branch 1 at q = (1/7, 0, 1/9), ×4, 36 cm⁻¹, 3.1 km/s, 50 ps, 2.7%; branch 2 at q = (1/7, 1/5, 1/9), ×8, 45 cm⁻¹, 3.0 km/s, 25 ps, 2.4%. The modes nearest Γ also stand for the longer waves that the mesh misses, so their shares, and those of the lowest frequencies, depend on the mesh.", "It would be 6% higher without four-phonon scattering, the same with one isotope of each element, and the same by relaxation times, which treat every collision as resisting the flow. Tunnelling between modes gives 5% of it, or 0.36 W/(m K), which is left out of the shares of the heat above. Tunnelling isn't calculated again for any figure in grains, with one isotope or without four-phonon scattering. Our own correction for the longest sound waves, which phono3py's mesh samples poorly, gives 17% of the conductivity. In grains of 100 nm, whose walls scatter every phonon, it is 4.28 W/(m K), or 63% as much.", "A separate calculation of its harmonic spectrum, by frozen waves, found no imaginary mode at its own wavevectors."]}, "run_times": {"this_property": ["Drawing of randomly displaced supercells: 2 s on 4 vCPUs (Intel Xeon).", "r²SCAN+U single point, 68 runs (spin-polarised): from 66 s (60 atoms, 12 k-points) to 19 min (100 atoms, 12 k-points) on 16 vCPUs, summing to 6.0 h.", "r²SCAN+U single point, with its SCF unconverged, 6 runs (spin-polarised): from 12 min (80 atoms, 12 k-points) to 36 min (100 atoms, 2×2×2 k-mesh) on 16 vCPUs, summing to 2.2 h.", "r²SCAN+U single point, 6 runs (spin-polarised): from 27 min (60 atoms, 16 k-points) to 2.7 h (100 atoms, 2×2×2 k-mesh) on 32 vCPUs, summing to 10 h.", "PBEsol+U single point, 4 runs (20 atoms, spin-polarised): from 10 s (24 k-points, light settings) to 19 s (54 k-points) on 4 vCPUs, summing to 57 s.", "PBEsol+U single point (20 atoms, 200 k-points, spin-polarised): 10 s on 16 vCPUs (AMD EPYC).", "PBEsol+U search for the lowest filling of the orbitals, 2 runs (20 atoms, 18 k-points, spin-polarised, light settings): 19 s to 3.4 min each on 4 vCPUs (Intel Xeon).", "PBEsol+U relaxation (20 atoms, 54 k-points, spin-polarised, 6 steps): 14 s on 16 vCPUs (Intel Xeon).", "PBEsol+U single point with band energies, 3 runs (20 atoms, 200 k-points, spin-polarised): from 10 s (bands at 13 k-points) to 23 s (bands at 72 k-points) on 16 vCPUs, summing to 49 s.", "PBEsol+U DFPT permittivity and Born charges with their ground state (20 atoms, 96 k-points, 384-point k-mesh for the field's response in a reduced basis, spin-polarised): 6.6 min on 16 vCPUs (Intel Xeon).", "phono3py and FourPhonon, phonon Boltzmann transport with three-phonon scattering and randomly sampled four-phonon processes, after a fit of force constants to given forces (20 atoms, 315 three-phonon q-points): 7.5 min on 16 vCPUs (AMD EPYC).", "Together these used 455 vCPU-hours."]}}